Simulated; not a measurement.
{"formula": "Mn3Te2Se2", "space_group": "C2/m", "property": "magnetic moments under pressure", "method": {"name": "r²SCAN, from cells of slightly less and more volume with the shape and atoms relaxed, at 0 K", "program": "dft", "known_error": "In our tests of r²SCAN on three strongly magnetic metals, the net moment's fall with pressure was within 12% of the measured one in two of them, but three times too small in YFe₂, and in 29 crystals whose d ln m/d ln V was 1 or more, another meta-GGA found no magnetic order in half, and typically differed by a factor of two in the rest."}, "notes": ["r²SCAN can give V, Cr or Mn moments that are too large, or that the real metal lacks, and may then make it far too soft. In one test, on ten metals in which a third or more of the atoms were of those elements and had at least 1 μB, three bulk moduli were 24 to 43% below the measured ones, and the rest within 18%.", "The values leave out spin–orbit coupling.", "The remaining notes are on the crystal's structure and ground state.", "Without a U, r²SCAN can turn an insulating sulfide or selenide with moments into a metal, as r²SCAN did GaV₄S₈ in our tests, though most such metals had no gap in HSE06 either.", "r²SCAN can give a metal moments that are too large, or that the real one lacks, and can choose the wrong order.", "r²SCAN's large moments on Mn made several metals' volumes over 5% too large in our tests."], "caution": "Some of these results are doubtful; see the notes after them.", "structure": {"cell": {"a": 14.107, "b": 3.979, "c": 6.631, "beta": 118.61}, "sites": [["Mn", "2a", 0, 0, 0], ["Mn", "4i", 0.2671, 0, 0.2115], ["Te", "4i", 0.3642, 0, 0.6962], ["Se", "4i", 0.119, 0, 0.8006]], "relaxed_in": "r²SCAN", "starting_structure": "a calculated one from the Alexandria database"}, "values": {"log_moment_slope_with_log_volume": 0.39, "hydrostatic_bulk_modulus_GPa": 45.8}, "ground_state": {"method": "r²SCAN", "program": "dft", "energy_above_hull_meV_per_atom": 68, "magnetic_order": "antiferromagnetic"}, "notes_on_the_results": {"notes": ["With 2% less and more volume (steps of 0.02 in ln V), and the shape and atoms relaxed, in the same magnetic order, the pressure changes by +0.95 and −0.88 GPa, which is a bulk modulus of 45.8 GPa. Each 1% of volume changes a by 0.35%, b by 0.26% and c by 0.32%, and the angles too.", "The integral of the spin density's size, which is 1.93 μB per atom, changes by −0.79% when squeezed and by +0.77% when stretched, so d ln m/d ln V is 0.39.", "In this method a strain lowers the structure's energy, so it is mechanically unstable, and these results are for it with its symmetry kept.", "The remaining notes are on the crystal's structure and ground state.", "Against the structure on which the magnetic orders were first compared, the lowest one's relaxation strains the crystal by up to 3.5% and shifts atoms by up to 0.12 Å."]}, "run_times": {"this_property": ["r²SCAN relaxation in a fixed cell, 9 runs (14 atoms, 320 k-points, spin-polarised): from 40 s to 96 s (both of those: 4 steps) on 16 vCPUs, summing to 10 min."]}}